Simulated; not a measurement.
{"formula": "SbHCl6", "space_group": "P-1", "property": "relaxed structure and formation energy", "method": {"name": "r²SCAN+rVV10", "program": "dft", "known_error": "On molecular and organic crystals with hydrogen in our tests, none with a Hubbard U, it put 14 formation energies 0.1 eV per atom below their measured enthalpies, and made volumes 5% too small, on average. Its competing phases and elements may have used any of our builds. Put on one zero, their energies agreed within 0.13 meV per atom in nine of ten, but about one magnetic run in fifty ended in another state."}, "notes": ["The values with spin–orbit coupling rest on a further run, with no atom moved. All the others leave it out.", "The hull is built from a list of measured and predicted phases of these elements, in the same method. Most of those were relaxed by a learned potential and then loosely by DFT, which in a few left the potential's cell as it was.", "A label such as Cl1 counts that element's sites, in the structure's order.", "The formation energy is relative to rhombohedral Sb, H₂ molecules and Cl₂ molecules.", "Our list of phases has no other structure of this formula, so none was compared.", "The gap of a halide in r²SCAN+rVV10 is typically 25 to 35% too narrow, by our tests."], "values": {"formation_energy_eV_per_atom": -0.82, "energy_above_hull_meV_per_atom": 19, "cohesive_energy_eV_per_atom": 2.45, "band_gap_eV": 2.32, "gap_is_direct": false, "least_direct_gap_eV": 2.38, "density_g_per_cm3": 2.86, "volume_Å3_per_atom": 24.33, "magnetic_order": "none", "formation_energy_with_spin_orbit_eV_per_atom": -0.816, "band_gap_with_spin_orbit_eV": 2.32, "least_direct_gap_with_spin_orbit_eV": 2.39, "dimensions_of_bonding": 1, "is_polar": false, "nearest_neighbours_Å": {"H–Cl": 1.56, "Sb–Cl": 2.34}, "neighbours": {"Sb": "6 Cl (2 at 2.34, 2 at 2.35 and 2 at 2.52 Å) [SbCl₆ octahedron]", "H": "2 Cl at 1.56 Å (180° apart)", "Cl1": "1 Sb at 2.34 Å", "Cl2": "1 H at 1.56 Å and 1 Sb at 2.52 Å", "Cl3": "1 Sb at 2.35 Å"}, "lowest_mixture_of_other_formulas": [{"formula": "SbCl5", "space_group": "P2_1/c", "share_of_atoms": 0.75, "formation_energy_eV_per_atom": -0.907, "structure_is_from": "the Materials Project"}, {"formula": "HCl", "space_group": "Cmc2_1", "share_of_atoms": 0.25, "formation_energy_eV_per_atom": -0.632, "structure_is_from": "the Materials Project"}], "energy_above_that_mixture_meV_per_atom": 19}, "structure": {"cell": {"a": 6.254, "b": 6.242, "c": 6.979, "alpha": 86.75, "beta": 59.88, "gamma": 59.07}, "sites": [["Sb", "1a", 0, 0, 0], ["H", "1d", 0.5, 0, 0], ["Cl", "2i", 0.1451, 0.2373, 0.754], ["Cl", "2i", 0.195, 0.0667, 0.2149], ["Cl", "2i", 0.471, 0.6168, 0.7485]], "relaxed_in": "r²SCAN+rVV10", "before_relaxation": {"source": "a calculated one from the Alexandria database", "space_group": "P-1", "cell": {"a": 6.525, "b": 6.833, "c": 7.298, "alpha": 87.06, "beta": 64.03, "gamma": 61.74}, "sites": [["Sb", "1a", 0, 0, 0], ["H", "1d", 0.5, 0, 0], ["Cl", "2i", 0.1209, 0.2245, 0.7652], ["Cl", "2i", 0.2332, 0.0417, 0.1866], ["Cl", "2i", 0.3925, 0.6701, 0.7699]]}}, "notes_on_the_results": {"notes": ["DFT reaches this structure both by itself and after a learned potential has taken the relaxation's first steps. No distortion of lower symmetry was looked for, except any that an order of spins or orbitals brings, so the crystal may be unstable against one.", "The strongest bonds, judged by their lengths, form chains, and the shortest contact between those is Cl–Cl at 3.51 Å.", "No moments survive from a start with parallel spins.", "The band gap is indirect, from a point near k = (0.7, 0.36, 0.35) to Γ. The least direct gap lies at Γ. Here k is in the reciprocal axes of the conventional cell."]}, "run_times": {"relaxation_and_ground_state": ["The learned potential PET-MAD, first guess at the structure, which DFT may not use (8 atoms): 16 s on 4 vCPUs (AMD EPYC).", "r²SCAN+rVV10 single point, 3 runs (8 atoms, 48 k-points): from 6 s to 16 s (spin-polarised) on 4 vCPUs (Intel Xeon), summing to 36 s.", "r²SCAN+rVV10 relaxation, 5 runs (8 atoms): from 4 s (48 k-points, 2 steps) to 13 s (210 k-points, 2 steps) on 16 vCPUs, summing to 41 s.", "r²SCAN+rVV10 single point with band energies (8 atoms, 48 k-points, bands at 197 k-points): 10 s on 16 vCPUs (Intel Xeon).", "r²SCAN+rVV10 single point with band energies (8 atoms, 48 k-points, bands at 44 k-points): 11 s on 4 vCPUs (Intel Xeon).", "r²SCAN+rVV10+SOC single point with band energies (8 atoms, 48 k-points, bands at 14 k-points): 13 s on 16 vCPUs (Intel Xeon).", "Together these used 21 vCPU-minutes."]}}